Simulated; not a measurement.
{"formula": "BiGaO3", "space_group": "P4mm", "property": "spin–orbit splittings at the band edges", "method": {"name": "r²SCAN with spin–orbit coupling", "program": "dft", "known_error": "In our tests on 11 semiconductors with no atom heavier than tellurium, r²SCAN's split-off energies were typically 5% under the measured ones (in Carrier and Wei, arXiv:cond-mat/0403409), while its gaps are usually too narrow, and its spin splittings have had only one test against measurement (Sakano et al., arXiv:1205.3005)."}, "notes": ["The bands, and so the gap, were made self-consistent with spin–orbit coupling, with no atom moved.", "Coordinates of k are in the reciprocal axes of the conventional cell.", "The remaining notes are on the crystal's structure and ground state.", "With spin–orbit coupling a gap in r²SCAN is usually too narrow, so it needn't be nearer the real one than the gap without."], "caution": "The crystal's structure or ground state is in some doubt; see the notes after the results.", "structure": {"cell": {"a": 3.675, "c": 4.746}, "sites": [["Bi", "1a", 0, 0, 0], ["Ga", "1b", 0.5, 0.5, 0.4394], ["O", "1b", 0.5, 0.5, 0.8218], ["O", "2c", 0.5, 0, 0.2947]], "relaxed_in": "r²SCAN", "starting_structure": "a calculated one from the Open Quantum Materials Database"}, "values": {"r²SCAN_gap_without_the_coupling_eV": 2.3, "r²SCAN_gap_with_the_coupling_eV": 2.0, "valence_top_at": "near k = (0.49, 0, 0)", "conduction_bottom_at": "Z", "valence_spin_splitting_meV": 15, "valence_spin_splitting_coefficient_α_eV_Å": 0.32, "conduction_spin_splitting_meV": 0, "conduction_spin_splitting_coefficient_α_eV_Å": 0.15}, "ground_state": {"method": "r²SCAN", "program": "dft", "energy_above_hull_meV_per_atom": 35, "magnetic_order": "none"}, "notes_on_the_results": {"notes": ["Without the coupling, neither edge is a threefold level that lies clear of the other bands, so no split-off energy is given.", "Spins at the valence edge: the band's two branches lie 15 meV apart. The edge lies 0.024 Å⁻¹ from X, where time reversal makes them meet, and 3.4 meV higher than the band there. Near X they part by 2αk, with a linear coefficient α of 0.32 eV Å across [0 0 1] and next to nothing along it. The spins circle round the point at right angles to k, in Rashba's pattern. Their component along any one axis makes up at most 53% of their squared length, with each direction of k weighted by its splitting squared. By the same measure, Rashba's pattern makes up 100%.", "Spins at the conduction edge: the band's two branches lie within 1 meV of each other. Near Z they part by 2αk, with a linear coefficient α of 0.15 eV Å across [0 0 1] and next to nothing along it. The spins circle round the point at right angles to k, in Rashba's pattern. Their component along any one axis makes up at most 50% of their squared length, with each direction of k weighted by its splitting squared. By the same measure, Rashba's pattern makes up 100%.", "The remaining notes are on the crystal's structure and ground state.", "Another structure of this formula, a measured one (COD 4002370) in space group Pcca, lies 19 meV per atom below the crystal.", "Without spin–orbit coupling, a wide gap in r²SCAN of an oxide of Bi is typically within about 10% of the measured edge of absorption."]}, "run_times": {"this_property": ["r²SCAN+SOC single point with band energies (5 atoms, 150 k-points, with a search for the band edges over many further k-points): 16 s on 4 vCPUs (AMD EPYC)."]}}